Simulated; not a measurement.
{"formula": "Mg2B2O5", "space_group": "P-1", "property": "point defect", "of": {"defect": "O vacancy", "site": ["O", "2i", 0.0632, 0.8618, 0.3001]}, "method": {"name": "HSE06 supercell at one k-point, with the atoms held where r²SCAN left them after a search in PBEsol, and corrected for its size", "program": "VASP 6.6.1, with our DFT code for the band gap and the permittivities, and pydefect 0.10.1 for the correction", "known_error": "Seven anion vacancies' levels were 0.5 eV from measured ones on average."}, "notes": ["The remaining notes are on the crystal's structure and ground state.", "The gap in r²SCAN is typically 20 to 30% too narrow, by our tests."], "caution": "Some of these results are doubtful; see the notes after them.", "values": {"host_band_gap_eV": 7.17, "stable_charges": [2, 0, -1, -2], "transition_levels": [{"charges": "+2/0", "above_valence_band_eV": 2.99, "below_conduction_band_eV": 4.18}, {"charges": "0/-1", "above_valence_band_eV": 5.86, "below_conduction_band_eV": 1.31}, {"charges": "-1/-2", "above_valence_band_eV": 6.18, "below_conduction_band_eV": 1.0}]}, "structure": {"cell": {"a": 3.111, "b": 6.162, "c": 9.202, "alpha": 104.43, "beta": 90.26, "gamma": 92.08}, "sites": [["Mg", "2i", 0.2313, 0.2098, 0.3543], ["Mg", "2i", 0.2657, 0.6271, 0.8973], ["B", "2i", 0.1644, 0.1205, 0.8308], ["B", "2i", 0.1995, 0.6817, 0.3569], ["O", "2i", 0.0632, 0.8618, 0.3001], ["O", "2i", 0.2357, 0.3042, 0.9466], ["O", "2i", 0.2416, 0.4775, 0.2583], ["O", "2i", 0.2708, 0.7249, 0.5053], ["O", "2i", 0.2771, 0.9069, 0.8197]], "relaxed_in": "r²SCAN", "starting_structure": "a measured one from the Crystallography Open Database"}, "ground_state": {"method": "r²SCAN", "program": "our DFT code", "energy_above_hull_meV_per_atom": 0, "magnetic_order": "none"}, "notes_on_the_results": {"notes": ["Charges from +2 to −2 were calculated, in a supercell of 108 atoms whose images lie 10.3 Å apart. There, at one mean-value k-point, away from Γ, VASP relaxed 15 defect structures with PBEsol, and then, with r²SCAN, the best at each charge that the defect held. A relaxation stops, often at its first step in the second functional, once it is predicted to gain under 4 meV more in the first or 8 meV in the second, and that gain is counted. One that runs out of steps may have up to 50 meV left. The size correction (after Kumagai and Oba) uses a static permittivity of 6.2 to 7.3 by axis. Of three sites it is on the one that is lowest at a charge of +2, by 0.22 and 0.69 eV in PBEsol. Its other charges were started only there, and on another site its levels may differ. Of the five sites that O has, only three were calculated.", "VASP then ran HSE06 on five of the defect's structures and on the perfect cell, with the atoms held. Those are the states that were stable in r²SCAN or might become so, and the hybrid hasn't tested any other charge. The valence-band top is the perfect cell's highest level, moved by r²SCAN's step from its k-point to the true top, and the gap of 7.2 eV is HSE06's by our DFT code.", "As the Fermi level rises through the gap, the defect's charge goes from +2 to 0, then −1, then −2. (+2/0) lies 2.99 eV above the valence-band top and 4.18 eV below the conduction-band bottom. It takes more than one electron at once (negative U), and there the charge +1 lies 0.61 eV higher. (0/−1) lies 5.86 eV above the valence-band top and 1.31 eV below the conduction-band bottom. (−1/−2) lies 6.18 eV above the valence-band top and 1.00 eV below the conduction-band bottom.", "Counting from the valence-band top, the study from r²SCAN's energies, in the same gap, has (+2/0) at 3.02 eV; (0/−1) at 5.81 eV; (−1/−2) at 6.22 eV.", "At a charge of +2, its 2 nearest B (at first 1.42 Å away) move about 0.6 Å outwards. At a charge of 0, its 2 nearest B (at first 1.42 Å away) move about 0.3 Å inwards. At a charge of −1, with one unpaired electron and 42% of the atoms' spin on two B, its 2 nearest B (at first 1.42 Å away) move about 0.35 Å inwards. At a charge of −2, its 2 nearest B (at first 1.42 Å away) move about 0.4 Å inwards.", "In the study in r²SCAN, the last electron at a charge of −2 is bound hardly more deeply, if at all, than one that traps itself in the perfect crystal, which gains 1.06 eV with its self-interaction avoided. So it may belong or pass to the host, and that charge may not be stable. HSE06 often makes so wide a gap too narrow, by a few tenths of an eV or, in the widest, by over 2 eV, so levels may lie further from one edge or both than is given, and one just inside the true gap may be missed."]}, "run_times": {"this_property": ["Our DFT code, r²SCAN single point (18 atoms, 60 k-points): 12 s on 4 vCPUs (AMD EPYC).", "Our DFT code, HSE06 single point with band energies (18 atoms, 30 k-points, bands at 1 k-point): 47 s on 16 vCPUs (AMD EPYC).", "Our DFT code, r²SCAN single point with band energies (18 atoms, 120 k-points, bands at 4 k-points): 9 s on 16 vCPUs (AMD EPYC).", "Our DFT code, r²SCAN DFPT Γ-point phonons, permittivity and Born charges with their ground state (18 atoms, 60 k-points, further k-points of its own for the field's response): 32 s on 16 vCPUs (AMD EPYC).", "pydefect, finite-size charge corrections, 20 runs: 2 to 4 s each on 4 vCPUs, summing to 52 s.", "Its runs, timed or not, include those on the perfect crystal, and the semilocal search for the defect's structures."]}}